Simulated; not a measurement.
{"material": "amorphous SiO₂/largely crystalline HfO₂ with an oxide layer of 75% Sc and 25% Sm", "family": "dipole layers between amorphous silica and largely crystalline hafnia", "design": {"dopant": "Sm", "codopant": "Sc", "share": 75}, "added_cations_1e14_per_cm2": {"Sc": 5.44, "Sm": 1.81}, "method": "Learned potentials made this structure. NEP89 quenched the two films, and PET-MAD relaxed them, and then, with every mass set to 25 u, melted the middle of the stack at 5000 K, held it at 3200 K for 4.5 ps, cooled it to 1400 K in 9 ps and then to 100 K, and relaxed it. r²SCAN in our DFT code at 500 eV (PAW, Γ point, dipole correction) then relaxed it for up to 12 steps, towards 0.12 eV/Å. Atoms tagged 0 stayed where the potentials put them, and those tagged 2 moved as one body. The undoped stacks' and crystalline oxides' values were calculated beforehand in our DFT code, with the same PAW files. A threshold shift is the vacuum step of a blank, which is the same stack with a layer of HfO₂, less this stack's. The learned potential is poor for open 4f shells, so it melted Y in place of Sm, and only the DFT relaxation tells the two apart. There Sm is trivalent, with its 4f electrons held in the core, so their levels are left out of the gap.", "check_against_measurements": "This method missed its check: for six elements, differences between mean shifts were 0.32 V off, where 0.25 was allowed and predicting no change gives 0.44. That supports a large change's direction, and not its size. The other quantities are unchecked. Measured with Sc alone, in other stacks: −0.05 V for a whole film of its oxide, with fixed charge taken out (Adachi et al., ECS Transactions 11(4), 157, 2007). No measured shift was compared for Sm.", "limits": "There is no silicon channel, gate metal or fixed charge, and the layer was put at the interface by hand. The potentials have no explicit long-range electrostatics. PET-MAD's energies favour large dipoles more than r²SCAN's do, so it probably exaggerates differences between layers. The slab's free faces can set its gap. The melt's height is fixed by an assumed volume for each oxide, which the added thickness mostly repeats.", "note": "This is one small glass. Its step scatters from glass to glass by 0.6 to 1.2 V, depending on the layer, so only the mean of many is a prediction. A state's shares are as our DFT code divides it among the atoms, and another division would give other shares.", "caution": "Some of these results are doubtful; see the notes after them.", "zero_of_the_shifts": "The blank only adds HfO₂ to HfO₂, which should shift nothing, yet its vacuum step lies 0.26 ± 0.05 V from that of the stack with no layer, for an unknown cause. So the zero of these shifts is unsure by about that much, and those from the blank were mostly more negative than the measured ones. This layer's mean shift is negative from the blank and positive from the stack with no layer, so the calculation doesn't show which way it moves a threshold.", "threshold_shift_of_all_cells_V": {"mean": -0.193, "standard_error": 0.064, "cells": 128, "mean_from_the_stack_with_no_layer": 0.072}, "r2SCAN": {"vacuum_step_hafnia_less_silica_eV": -1.25, "slab_gap_eV": 4.129, "highest_filled_state_shares": {"O": 0.94, "Si": 0.0, "Hf": 0.04, "Sm": 0.0, "Sc": 0.01}, "lowest_empty_state_shares": {"O": 0.45, "Si": 0.0, "Hf": 0.55, "Sm": 0.0, "Sc": 0.0}, "threshold_shift_V": -0.425, "largest_force_left_eV_per_angstrom": 1.515, "dopants": {"Sc": {"effective_coordination_number": 5.17, "oxygen_bond_angstrom": 2.082, "share_of_its_oxygens_on_Si": 0.55, "share_of_its_oxygens_on_Hf": 0.55}, "Sm": {"effective_coordination_number": 6.29, "oxygen_bond_angstrom": 2.375, "share_of_its_oxygens_on_Si": 0.46, "share_of_its_oxygens_on_Hf": 0.62}}, "Si_O_Si_bridges": 39, "oxygens_on_one_Si": 18, "O_O_bonds": 0}, "structure_from_the_learned_potentials": {"cell_angstrom": [10.5, 10.5, 29.0], "elements": "O O O Si O O O Si Si Si O O O O Si O O O O O O O O O O Si Si O O O Si Si O Si O O Si O O O Si Si Si O Si O O Si O O O O O O O O Si O Si O O Si Si O Si O Si Si O Si O O O Hf O O Hf O O Hf O O O Hf O O Hf Hf Hf O O Hf Hf O O O Hf Hf O O O O O O O Hf O Hf Hf Hf O O O O O O O Hf O O Hf O O Hf O Hf O O O Hf Hf O Hf O O O O O O O O Hf Hf O Sm Sm O O O O O Sc Sc O Sc O Sc O O O Sc O Sc O", "tags": "10011101101011011000001010011010111000100000101001110010001011000011011122122111111212222111221121222212211112121222111122112111111121211222212111111111111111111111", "positions_angstrom": [[8.148, 10.075, 12.722], [8.244, 7.063, 5.337], [1.873, 1.411, 7.156], [1.622, 5.952, 14.362], [0.483, 6.008, 15.515], [2.632, 6.182, 10.305], [1.326, 9.439, 7.425], [6.913, 6.314, 11.063], [9.847, 2.7, 9.798], [7.905, 9.722, 8.633], [6.59, 1.49, 12.045], [9.821, 8.393, 6.615], [6.928, 5.0, 11.962], [1.152, 5.4, 12.923], [4.308, 3.884, 6.546], [7.708, 7.588, 11.792], [6.119, 2.512, 9.723], [9.495, 9.501, 8.962], [7.973, 9.884, 5.422], [5.726, 4.216, 5.822], [7.394, 2.097, 5.69], [3.8, 10.243, 7.651], [0.35, 1.783, 16.279], [7.485, 3.846, 7.739], [7.485, 5.959, 9.552], [7.238, 3.66, 6.126], [0.405, 1.994, 6.906], [0.56, 2.77, 10.89], [5.358, 6.841, 10.75], [1.698, 5.361, 7.892], [3.864, 6.845, 11.34], [2.68, 9.256, 8.273], [3.996, 3.653, 10.832], [2.783, 9.826, 11.347], [8.612, 1.814, 10.363], [7.784, 0.582, 7.752], [1.443, 4.853, 6.362], [3.001, 4.612, 5.851], [10.175, 0.105, 14.365], [8.394, 4.509, 5.347], [8.338, 4.94, 8.597], [3.43, 1.327, 7.546], [1.965, 6.646, 8.831], [0.536, 7.417, 8.888], [8.275, 8.484, 13.048], [4.382, 4.26, 8.149], [9.386, 4.235, 9.598], [0.031, 8.687, 8.018], [7.431, 8.528, 7.594], [2.405, 9.723, 9.777], [3.812, 0.484, 11.712], [9.824, 8.038, 13.515], [0.649, 3.451, 6.269], [0.347, 5.81, 5.558], [7.031, 10.284, 9.92], [4.195, 2.248, 6.458], [9.213, 5.822, 5.874], [9.158, 5.789, 7.5], [7.055, 1.372, 10.433], [9.852, 1.128, 6.026], [3.846, 5.823, 12.612], [10.341, 0.307, 15.947], [8.248, 0.815, 6.198], [3.086, 7.684, 8.213], [8.273, 8.459, 6.179], [10.147, 2.132, 8.301], [4.349, 5.097, 14.034], [4.644, 3.191, 9.42], [3.798, 1.894, 9.018], [7.716, 1.047, 13.275], [3.349, 8.321, 11.732], [7.574, 8.194, 14.494], [9.138, 0.769, 21.387], [5.215, 9.605, 22.088], [2.304, 0.304, 14.369], [3.941, 2.463, 23.285], [5.414, 5.926, 21.775], [2.25, 9.356, 19.83], [9.436, 7.728, 20.88], [4.164, 4.003, 19.175], [5.339, 3.822, 17.54], [9.893, 5.53, 19.776], [2.398, 7.19, 17.601], [2.834, 7.488, 23.032], [10.246, 7.465, 18.05], [1.046, 4.139, 21.592], [5.308, 2.392, 21.745], [7.768, 0.726, 22.923], [0.377, 6.135, 21.575], [7.625, 8.802, 18.665], [2.603, 1.205, 17.898], [8.246, 0.198, 18.565], [2.594, 4.142, 22.895], [3.395, 9.443, 23.48], [8.862, 3.491, 21.112], [7.188, 6.693, 20.725], [10.476, 2.337, 21.852], [1.14, 8.882, 18.217], [6.014, 7.874, 22.577], [6.863, 5.713, 23.272], [3.8, 4.046, 21.249], [6.329, 4.111, 21.368], [7.573, 5.153, 18.519], [8.728, 9.247, 22.885], [1.14, 8.083, 22.122], [6.378, 5.409, 16.833], [6.438, 0.302, 17.466], [3.771, 0.23, 19.327], [1.119, 2.608, 17.947], [7.989, 7.347, 22.446], [7.104, 3.886, 15.681], [9.137, 2.396, 23.405], [7.912, 2.216, 18.236], [1.463, 2.472, 23.457], [1.565, 5.897, 23.336], [1.118, 0.48, 21.917], [10.131, 9.934, 19.277], [8.945, 3.754, 19.102], [2.402, 4.135, 18.311], [5.229, 6.03, 15.042], [10.226, 9.576, 21.324], [3.868, 7.516, 21.374], [4.986, 9.235, 19.907], [6.336, 2.123, 16.496], [6.152, 10.283, 23.663], [3.349, 0.178, 16.031], [7.906, 6.867, 16.729], [0.107, 2.317, 19.598], [10.318, 4.144, 17.663], [3.735, 7.605, 19.293], [9.161, 6.775, 15.133], [1.032, 9.7, 16.355], [7.9, 4.039, 22.77], [4.583, 9.144, 15.428], [6.431, 0.664, 21.358], [1.858, 6.539, 19.978], [2.42, 2.859, 12.843], [6.662, 2.478, 23.253], [9.293, 5.772, 22.782], [3.818, 0.666, 21.409], [4.019, 5.754, 23.294], [8.433, 6.985, 19.084], [2.694, 0.862, 23.056], [4.745, 2.121, 19.623], [6.59, 8.835, 16.469], [0.644, 1.581, 12.964], [8.593, 5.383, 14.065], [8.819, 2.254, 13.175], [2.927, 5.072, 14.894], [6.992, 1.195, 14.705], [5.231, 7.152, 17.387], [0.968, 5.791, 18.322], [1.154, 9.165, 13.903], [5.115, 3.726, 13.668], [7.431, 3.951, 13.577], [9.014, 10.36, 16.76], [4.265, 2.258, 12.421], [4.529, 1.695, 15.888], [1.328, 10.051, 12.085], [2.231, 7.503, 14.422], [1.986, 4.258, 11.553], [4.766, 5.866, 19.641], [3.763, 7.434, 16.002], [3.504, 9.376, 17.719]]}, "structure_after_r2SCAN": {"cell_angstrom": [10.5, 10.5, 29.0], "elements": "O O O Si O O O Si Si Si O O O O Si O O O O O O O O O O Si Si O O O Si Si O Si O O Si O O O Si Si Si O Si O O Si O O O O O O O O Si O Si O O Si Si O Si O Si Si O Si O O O Hf O O Hf O O Hf O O O Hf O O Hf Hf Hf O O Hf Hf O O O Hf Hf O O O O O O O Hf O Hf Hf Hf O O O O O O O Hf O O Hf O O Hf O Hf O O O Hf Hf O Hf O O O O O O O O Hf Hf O Sm Sm O O O O O Sc Sc O Sc O Sc O O O Sc O Sc O", "tags": "10011101101011011000001010011010111000100000101001110010001011000011011122122111111212222111221121222212211112121222111122112111111121211222212111111111111111111111", "positions_angstrom": [[7.926, 9.857, 12.45], [8.244, 7.063, 5.337], [1.873, 1.411, 7.156], [1.43, 5.692, 14.185], [0.317, 5.615, 15.353], [2.568, 6.105, 10.257], [1.326, 9.439, 7.425], [6.798, 6.203, 10.917], [9.794, 2.669, 9.781], [7.905, 9.722, 8.633], [6.515, 1.389, 12.01], [9.821, 8.393, 6.615], [6.906, 4.868, 11.762], [1.003, 5.106, 12.766], [4.308, 3.884, 6.546], [7.542, 7.455, 11.649], [6.13, 2.498, 9.676], [9.495, 9.501, 8.962], [7.973, 9.884, 5.422], [5.726, 4.216, 5.822], [7.394, 2.097, 5.69], [3.8, 10.243, 7.651], [-0.146, 0.994, 16.319], [7.485, 3.846, 7.739], [7.416, 5.967, 9.427], [7.238, 3.66, 6.126], [0.405, 1.994, 6.906], [0.541, 2.665, 10.825], [5.245, 6.705, 10.624], [1.698, 5.361, 7.892], [3.771, 6.772, 11.235], [2.68, 9.256, 8.273], [3.999, 3.56, 10.865], [2.694, 9.744, 11.345], [8.578, 1.76, 10.351], [7.784, 0.582, 7.752], [1.443, 4.853, 6.362], [3.001, 4.612, 5.851], [9.648, -0.096, 14.067], [8.394, 4.509, 5.347], [8.338, 4.94, 8.597], [3.43, 1.327, 7.546], [1.965, 6.646, 8.831], [0.536, 7.417, 8.888], [8.142, 8.301, 12.885], [4.382, 4.26, 8.149], [9.345, 4.218, 9.625], [0.031, 8.687, 8.018], [7.431, 8.528, 7.594], [2.394, 9.755, 9.759], [3.716, 0.342, 11.856], [9.655, 7.746, 13.287], [0.649, 3.451, 6.269], [0.347, 5.81, 5.558], [6.974, 10.262, 9.872], [4.195, 2.248, 6.458], [9.213, 5.822, 5.874], [9.158, 5.789, 7.5], [7.005, 1.338, 10.408], [9.852, 1.128, 6.026], [3.692, 5.756, 12.482], [9.603, -0.271, 15.664], [8.248, 0.815, 6.198], [3.086, 7.684, 8.213], [8.273, 8.459, 6.179], [10.147, 2.132, 8.301], [4.258, 5.048, 13.833], [4.645, 3.177, 9.445], [3.798, 1.894, 9.018], [7.677, 0.81, 13.172], [3.275, 8.235, 11.645], [7.525, 8.04, 14.365], [8.823, 0.194, 20.909], [4.9, 9.03, 21.61], [1.816, 0.044, 14.438], [3.626, 1.888, 22.808], [5.099, 5.351, 21.297], [2.032, 8.841, 19.195], [9.127, 7.174, 20.413], [3.798, 3.462, 18.716], [4.931, 3.413, 17.044], [9.533, 4.994, 19.287], [2.049, 6.717, 17.204], [2.519, 6.913, 22.554], [9.851, 6.907, 17.502], [0.731, 3.564, 21.115], [4.993, 1.817, 21.267], [7.453, 0.151, 22.446], [0.062, 5.56, 21.097], [7.236, 8.474, 18.51], [2.611, 0.997, 17.342], [7.967, -0.252, 18.543], [2.279, 3.566, 22.417], [3.08, 8.868, 23.003], [8.539, 2.907, 20.627], [6.866, 6.123, 20.262], [10.161, 1.762, 21.374], [0.87, 8.341, 17.665], [5.698, 7.299, 22.099], [6.548, 5.138, 22.795], [3.485, 3.471, 20.772], [6.014, 3.536, 20.89], [7.251, 4.647, 18.106], [8.413, 8.672, 22.408], [0.825, 7.508, 21.645], [6.022, 5.075, 16.512], [5.336, 0.024, 17.233], [3.748, -0.236, 18.682], [0.831, 2.034, 17.607], [7.674, 6.772, 21.969], [6.878, 3.546, 15.458], [8.822, 1.82, 22.927], [7.458, 1.66, 17.9], [1.148, 1.896, 22.98], [1.25, 5.322, 22.858], [0.803, -0.095, 21.439], [9.819, 9.414, 18.819], [8.603, 3.247, 18.629], [2.028, 3.663, 17.919], [5.166, 5.996, 14.773], [9.91, 9.001, 20.846], [3.553, 6.941, 20.896], [4.65, 8.646, 19.394], [6.042, 1.815, 16.14], [5.837, 9.708, 23.185], [3.368, 0.023, 15.537], [7.49, 6.582, 16.558], [-0.199, 1.724, 19.211], [10.013, 3.525, 17.216], [3.385, 7.034, 18.869], [9.045, 6.678, 15.18], [-0.01, 8.812, 15.802], [7.585, 3.464, 22.293], [4.404, 8.894, 14.91], [6.116, 0.089, 20.881], [1.484, 5.985, 19.507], [2.377, 2.718, 12.861], [6.347, 1.903, 22.776], [8.978, 5.197, 22.305], [3.503, 0.091, 20.932], [3.704, 5.179, 22.816], [8.091, 6.5, 18.661], [2.378, 0.287, 22.578], [4.502, 1.632, 19.211], [6.282, 8.594, 16.185], [0.474, 1.495, 12.918], [8.392, 5.282, 14.148], [8.663, 2.132, 13.11], [2.859, 4.998, 14.738], [6.989, 0.78, 14.63], [4.782, 6.824, 17.139], [0.626, 5.239, 17.79], [0.765, 8.907, 13.713], [5.102, 3.75, 13.476], [7.353, 3.863, 13.393], [8.244, 9.942, 16.534], [4.237, 2.052, 12.689], [4.469, 1.543, 14.809], [1.197, 9.925, 12.001], [1.893, 7.289, 14.186], [2.021, 4.045, 11.459], [4.447, 5.28, 19.179], [3.432, 7.294, 15.672], [2.874, 9.004, 16.913]]}, "notes_on_the_results": {"known_limit": "Where our DFT code holds a lanthanide's 4f shell in the core, it uses pslibrary's PAW files with an added f projector. That projector was set by agreement with VASP, so a repeat in VASP isn't wholly independent. "}, "run_times": ["melt and quench of 2 cells with the learned potential PET-MAD, 64 runs (164 atoms): 2,531 to 5,647 s each on 4 vCPUs (AMD EPYC, Intel Xeon).", "r²SCAN relaxation in our DFT code, 128 runs (164 atoms): 131 to 772 s each on 16 vCPUs (AMD EPYC, Intel Xeon).", "HSE06 single point in our DFT code, 4 runs (164 atoms): 539 to 1,003 s each on 16 vCPUs (AMD EPYC, Intel Xeon)."]}